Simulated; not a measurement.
{"formula": "KCaCl3", "space_group": "Cmcm", "property": "orbital make-up of the electronic states", "method": {"name": "r²SCAN+rVV10, with Löwdin's projections of the states", "program": "our DFT code", "known_error": "In our tests on 61 crystals, our DFT code and VASP agreed within 0.05 eV on a centre and 1 point on a share nine times in ten, but another choice of orbitals often changes a share by 10 to 60% of itself, and typically moves a centre by 0.1 eV, or by 0.3 for an early metal's d and 0.7 for a metal's p."}, "notes": ["Our DFT code projects the states on free atoms' orbitals, made orthogonal by Löwdin's method, and our own script averages over energy, so counts and shares are approximate.", "A shell's centre is the mean energy of the middle 80% of its filled states, over all its element's atoms, and its marks are the means around their 10% and 90% points. Its count includes its share of the bonds, so a formally empty shell has one too.", "Energies are from the valence-band top, and states are counted down to −17 eV. A shell may have gaps between its marks, so its centre is a mean and needn't be a level. Weight in a distant band can pull a mark far out, and the centre too.", "The shares of the highest filled and the lowest empty state are means over any states that are degenerate with them. Those within 0.3 eV can differ, since a flatter band nearby can outweigh that state.", "The rest of the states lies in shells that aren't named, such as most elements' outer s, or in no orbital, as between the atoms. Most metals' empty p shells aren't projected on, so their neighbours' counts and shares take in part of that weight.", "The empty d shell of Ca is projected on for the shares, and not for the counts.", "The d shell of Ca is wide enough to take in part of the neighbours' states, so its weight in the filled states can be too high.", "The remaining notes are on the crystal's structure and ground state.", "The gap of a halide in r²SCAN+rVV10 is typically 25 to 35% too narrow, by our tests."], "values": {"filled_shells": {"K 3p": {"electrons_per_atom": 6.0, "centre_eV": -11.01, "lower_mark_eV": -11.1, "upper_mark_eV": -11.0}, "Cl 3p": {"electrons_per_atom": 5.8, "centre_eV": -0.98, "lower_mark_eV": -1.8, "upper_mark_eV": -0.3}}, "shares_within_0.3_eV_of_the_valence_band_top_percent": {"Cl 3p": 98, "Ca 3d": 1, "the rest": 1}, "shares_within_0.3_eV_of_the_conduction_band_bottom_percent": {"Ca 3d": 75, "Cl 3p": 2, "the rest": 23}, "shares_of_the_highest_filled_state_percent": {"Cl 3p": 99, "the rest": 1}, "shares_of_the_lowest_empty_state_percent": {"Ca 3d": 73, "Cl 3p": 2, "the rest": 26}}, "structure": {"cell": {"a": 4.028, "b": 13.212, "c": 10.106}, "sites": [["K", "4c", 0, 0.2529, 0.25], ["Ca", "4a", 0, 0, 0], ["Cl", "4c", 0, 0.9298, 0.25], ["Cl", "8f", 0, 0.3651, 0.5556]], "relaxed_in": "r²SCAN+rVV10", "starting_structure": "a calculated one from the Alexandria database"}, "ground_state": {"method": "r²SCAN+rVV10", "program": "our DFT code", "energy_above_hull_meV_per_atom": 0, "magnetic_order": "none"}, "notes_on_the_results": {"notes": ["The highest energy at which K 3p holds most of the states is −10.89 eV, and the next band begins 8.65 eV above that."]}, "run_times": {"this_property": ["Our DFT code, r²SCAN+rVV10 single point with density of states, 2 runs (10 atoms, 147 k-points, 1,350-point k-mesh for the density of states): 19 to 50 s each on 16 vCPUs (Intel Xeon).", "Of these, the runs added for the analysis of the shells (methods run: r²SCAN+rVV10) used 13 vCPU-minutes.", "Of these, the runs added for the analysis of the band edges (methods run: r²SCAN+rVV10) used 5.1 vCPU-minutes.", "A calculation may also rest on runs that weren't added for it."]}}